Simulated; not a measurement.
{"material": "KNbO₃/Ca₀.₅Pb₀.₅SnO₃ on SrTiO₃(001)", "family": "junctions of perovskite oxides", "design": {"substrate": "SrTiO3", "face": "001", "first": "KNbO3", "second": "Ca0.5Pb0.5SnO3"}, "junction": "KNbO₃/Ca₀.₅Pb₀.₅SnO₃ on SrTiO₃(001)", "structure": "perovskite", "substrate": "SrTiO₃", "face": "(001)", "method": {"program": "dft", "version": "0.2.0 for most permittivities and relaxations of superlattices", "settings": "PAW at 520 eV. Each layer is relaxed in r²SCAN as a strained bulk crystal. Its band edges are those of a dielectric-dependent hybrid, which is PBE0 with its share of exact exchange set once to the inverse of the layer's electronic permittivity in r²SCAN. r²SCAN adds the shifts from a finer k-mesh and from spin–orbit coupling. The potentials at the atoms of an r²SCAN superlattice line up the two layers, whose middles are held while the interfaces relax, and the barriers are the mean of its two interfaces'."}, "check_against_measurements": {"summary": "The barrier for holes was compared with five measured junctions (Schafranek et al., 2011; Treske et al., 2015; Baniecki et al., 2017; Kim et al., 2019; Hoffmann et al., 2026), which are too few for a verdict. Two of the five are photoemission values that their authors think 0.3 and 0.4 eV too small, and two more junctions were left out since laboratories disagree. Its mean error was 0.58 eV in a value, more than the measured values' mean size of 0.34 eV, and 0.43 eV in a change between two junctions, which beats predicting no change (0.73 eV) only through one of the five. Two barriers calculated as 1.1 eV were measured as 0.16 and 0.30 eV, and one calculated as −0.54 eV as 0.15 eV. HSE06, which hadn't been chosen beforehand, did better on the same five, with 0.37 eV in a value and 0.16 eV in a change. The barrier for electrons did worse than predicting no change, with a mean error of 1.2 eV on six junctions, whose values were derived from valence offsets and gaps, or from tunnelling fits that their authors call underestimates (Kim et al., 2017 and 2019; Cho et al., 2021). Alloys and the gaps are unchecked.", "properties": {"barrier for holes": {"bar": "missed, with too few cases, an error in a change of 0.43 eV, against a bar of 0.35 and 0.73 for predicting no change, and an error in a value of 0.58 eV, against a bar of 0.17", "least_change_taken_as_resolved": "0.75 eV"}}, "failed": {"barrier for electrons": "an error in a change of 0.83 eV, against a bar of 0.13 and 0.27 for predicting no change"}}, "warnings": "An alloy is one small ordered cell, the interfaces are undoped, and the atoms don't vibrate. Whether a layer could be grown, or would relax its strain, separate or take another structure, is untested. Each bulk layer keeps a centre of inversion, so a ferroelectric is calculated unpolarised. The superlattice's free planes can polarise. In five junctions with a titanate, barring their moves in the plane changed the r²SCAN line-up by up to 0.05 eV. Relaxed in the DFT code's r²SCAN, eleven alloys' lattice constants lay from 0.1% below to 0.8% above the interpolated ones, so an alloy's strains can be out by that much. Two B cations in equal amounts are in rock-salt order, whose gap may be far from a random alloy's. The layers share an AO plane at one interface and a BO₂ plane at the other, and the barriers are the mean of the two. Those planes leave no charge even where the cations' valences differ, so any electron gas is left out.", "definitions": "The barrier for electrons is the second layer's conduction edge less the first's, and that for holes is the first's valence edge less the second's. Of the four methods, the last is the result, and the only one that the check against measurements speaks of. The substrate only sets the lattice in the plane. Strain is positive under tension, against a lattice that in an alloy is interpolated linearly between calculated ones.", "barriers_from_the_first_layer_into_the_second_eV": {"r²SCAN": {"electrons": 1.402, "holes": -0.961}, "HSE06": {"electrons": 1.374, "holes": -1.163}, "dielectric-dependent hybrid": {"electrons": 1.438, "holes": -0.934}, "that hybrid with spin–orbit coupling": {"electrons": 1.466, "holes": -0.936}}, "calculated_alignment": "staggered (type II)", "layers": [{"material": "KNbO₃", "is_an_ordered_model_of_an_alloy": false, "strains_along_the_cell_vectors_in_the_plane_percent": [-2.26, -2.26], "principal_strains_in_the_plane_percent": [-2.26, -2.26], "strain_along_the_growth_percent": 0.91, "mean_bonds_A": {"Nb–O": 1.974}, "mean_B_O_B_angles_degrees": {"in the plane": 179.7, "across the plane": 179.9}, "electronic_permittivity_r2scan": 5.63, "share_of_exact_exchange": 0.178, "orbitals_of_the_edges_r2scan": {"valence": {"O 2p": 0.999}, "conduction": {"Nb 4d": 1.0}}, "gap_eV": {"r²SCAN": 2.002, "HSE06": 2.894, "dielectric-dependent hybrid": 3.028, "that hybrid with spin–orbit coupling": 2.983}, "structure_before_relaxing_A": {"symbols": ["O", "O", "O", "O", "O", "O", "O", "O", "O", "O", "O", "O", "Nb", "Nb", "Nb", "Nb", "K", "K", "K", "K"], "cell": [[5.524, 0.0, 0.0], [0.0, 5.524, 0.0], [0.0, 0.0, 8.102603]], "positions": [[1.2429, 1.5191, -0.202594], [4.0049, 1.2429, 0.202594], [1.5191, 4.2811, -0.202594], [4.2811, 4.0049, 0.202594], [0.276161, 0.0, 2.025651], [2.485839, 2.762, 2.025651], [1.2429, 1.5191, 4.253895], [4.0049, 1.2429, 3.848708], [1.5191, 4.2811, 4.253895], [4.2811, 4.0049, 3.848708], [-0.276161, 0.0, 6.076952], [3.038161, 2.762, 6.076952], [0.0, 0.0, 0.0], [2.762, 2.762, 0.0], [0.0, 0.0, 4.051302], [2.762, 2.762, 4.051302], [2.762, 0.0, 2.025651], [0.0, 2.762, 2.025651], [2.762, 0.0, 6.076952], [0.0, 2.762, 6.076952]]}, "structure_after_relaxing_A": {"symbols": ["O", "O", "O", "O", "O", "O", "O", "O", "O", "O", "O", "O", "Nb", "Nb", "Nb", "Nb", "K", "K", "K", "K"], "cell": [[5.524, 0.0, 0.0], [0.0, 5.524, 0.0], [0.0, 0.0, 8.064634]], "positions": [[1.378053, 1.383935, 8.0637], [4.140053, 1.378065, 0.000934], [1.383947, 4.145935, 8.0637], [4.145947, 4.140065, 0.000934], [0.001094, 0.00026, 2.016159], [2.760906, 2.76226, 2.016159], [1.378053, 1.383935, 4.033251], [4.140053, 1.378065, 4.031383], [1.383947, 4.145935, 4.033251], [4.145947, 4.140065, 4.031383], [5.522906, -0.00026, 6.048476], [2.763094, 2.76174, 6.048476], [0.0, -0.0, 0.0], [2.762, 2.762, 0.0], [0.0, -0.0, 4.032317], [2.762, 2.762, 4.032317], [2.762119, 2.6e-05, 2.016159], [-0.000119, 2.762026, 2.016159], [2.761881, -2.6e-05, 6.048476], [0.000119, 2.761974, 6.048476]]}}, {"material": "Ca₀.₅Pb₀.₅SnO₃", "is_an_ordered_model_of_an_alloy": true, "strains_along_the_cell_vectors_in_the_plane_percent": [-2.68, -2.68], "principal_strains_in_the_plane_percent": [-2.68, -2.68], "strain_along_the_growth_percent": 2.73, "mean_bonds_A": {"Sn–O": 2.05}, "mean_B_O_B_angles_degrees": {"in the plane": 150.2, "across the plane": 156.4}, "electronic_permittivity_r2scan": 4.67, "share_of_exact_exchange": 0.214, "orbitals_of_the_edges_r2scan": {"valence": {"O 2s": 0.007, "O 2p": 0.673, "Sn 5p": 0.01, "Pb 6s": 0.303, "Pb 6p": 0.006}, "conduction": {"O 2s": 0.153, "O 2p": 0.256, "Sn 5s": 0.509, "Ca 4s": 0.026, "Pb 6s": 0.05}}, "gap_eV": {"r²SCAN": 2.443, "HSE06": 3.106, "dielectric-dependent hybrid": 3.533, "that hybrid with spin–orbit coupling": 3.514}, "structure_before_relaxing_A": {"symbols": ["O", "O", "O", "O", "O", "O", "O", "O", "O", "O", "O", "O", "Sn", "Sn", "Sn", "Sn", "Ca", "Pb", "Ca", "Pb"], "cell": [[5.524, 0.0, 0.0], [0.0, 5.524, 0.0], [0.0, 0.0, 8.158804]], "positions": [[1.2429, 1.5191, -0.203972], [4.0049, 1.2429, 0.203972], [1.5191, 4.2811, -0.203972], [4.2811, 4.0049, 0.203972], [0.276197, 0.0, 2.039701], [2.485803, 2.762, 2.039701], [1.2429, 1.5191, 4.283374], [4.0049, 1.2429, 3.87543], [1.5191, 4.2811, 4.283374], [4.2811, 4.0049, 3.87543], [-0.276197, 0.0, 6.119103], [3.038197, 2.762, 6.119103], [0.0, 0.0, 0.0], [2.762, 2.762, 0.0], [0.0, 0.0, 4.079402], [2.762, 2.762, 4.079402], [2.762, 0.0, 2.039701], [0.0, 2.762, 2.039701], [2.762, 0.0, 6.119103], [0.0, 2.762, 6.119103]]}, "structure_after_relaxing_A": {"symbols": ["O", "O", "O", "O", "O", "O", "O", "O", "O", "O", "O", "O", "Sn", "Sn", "Sn", "Sn", "Ca", "Pb", "Ca", "Pb"], "cell": [[5.524, 0.0, 0.0], [0.0, 5.524, 0.0], [0.0, 0.0, 8.246404]], "positions": [[1.119544, 1.637755, 7.959449], [3.819202, 1.064429, 0.355692], [1.704798, 4.459571, 7.890712], [4.404456, 3.886245, 0.286954], [0.461019, -0.030329, 2.061601], [2.415199, 2.960465, 2.061601], [1.119544, 1.637755, 4.410156], [3.819202, 1.064429, 3.76751], [1.704798, 4.459571, 4.478894], [4.404456, 3.886245, 3.836248], [5.062981, 0.030329, 6.184803], [3.108801, 2.563535, 6.184803], [-0.0, -0.0, 0.0], [2.762, 2.762, 0.0], [-0.0, -0.0, 4.123202], [2.762, 2.762, 4.123202], [2.797158, -0.202696, 2.061601], [-0.016722, 2.631169, 2.061601], [2.726842, 0.202696, 6.184803], [0.016722, 2.892831, 6.184803]]}}], "superlattice": {"thicknesses_A": {"Ca₀.₅Pb₀.₅SnO₃": 22.7, "KNbO₃": 26.2}, "atoms_held": [1, 3, 6, 8, 11, 14, 17, 20, 23, 26, 29, 31, 34, 36, 39, 42, 45, 48, 51, 53, 56, 59, 63, 66, 70, 73, 76, 79, 82, 85, 89, 92, 95, 98, 102, 105, 108, 111, 115, 118], "structure_before_relaxing_A": {"symbols": ["O", "O", "O", "O", "O", "O", "O", "O", "O", "O", "O", "O", "O", "O", "O", "O", "O", "O", "O", "O", "O", "O", "O", "O", "O", "O", "O", "O", "O", "O", "O", "O", "O", "Sn", "Sn", "Sn", "Sn", "Sn", "Sn", "Sn", "Sn", "Sn", "Sn", "Sn", "Ca", "Ca", "Ca", "Pb", "Pb", "Pb", "Ca", "Ca", "Pb", "Pb", "Pb", "O", "O", "O", "O", "O", "O", "O", "O", "O", "O", "O", "O", "O", "O", "O", "O", "O", "O", "O", "O", "O", "O", "O", "O", "O", "O", "O", "O", "O", "O", "O", "O", "O", "O", "O", "O", "O", "O", "O", "Nb", "Nb", "Nb", "Nb", "Nb", "Nb", "Nb", "Nb", "Nb", "Nb", "Nb", "Nb", "Nb", "K", "K", "K", "K", "K", "K", "K", "K", "K", "K", "K", "K", "K"], "cell": [[5.524, 0.0, 0.0], [0.0, 5.524, 0.0], [0.0, 0.0, 48.887671]], "positions": [[1.119544, 1.637755, 48.600717], [1.119544, 1.637755, 7.959449], [1.119544, 1.637755, 16.205853], [3.819202, 1.064429, 8.602096], [3.819202, 1.064429, 16.8485], [1.704798, 4.459571, 48.53198], [1.704798, 4.459571, 7.890712], [1.704798, 4.459571, 16.137116], [4.404456, 3.886245, 8.533358], [4.404456, 3.886245, 16.779762], [0.461019, 5.493671, 2.061601], [0.461019, 5.493671, 10.308005], [0.461019, 5.493671, 18.554409], [2.415199, 2.960465, 2.061601], [2.415199, 2.960465, 10.308005], [2.415199, 2.960465, 18.554409], [1.119544, 1.637755, 4.410156], [1.119544, 1.637755, 12.65656], [1.119544, 1.637755, 20.902964], [3.819202, 1.064429, 3.76751], [3.819202, 1.064429, 12.013914], [3.819202, 1.064429, 20.260318], [1.704798, 4.459571, 4.478894], [1.704798, 4.459571, 12.725298], [1.704798, 4.459571, 20.971702], [4.404456, 3.886245, 3.836248], [4.404456, 3.886245, 12.082652], [4.404456, 3.886245, 20.329056], [5.062981, 0.030329, 6.184803], [5.062981, 0.030329, 14.431207], [3.108801, 2.563535, 6.184803], [3.108801, 2.563535, 14.431207], [3.108801, 2.563535, 22.677611], [0.0, 0.0, 0.0], [0.0, 0.0, 8.246404], [0.0, 0.0, 16.492808], [2.762, 2.762, 8.246404], [2.762, 2.762, 16.492808], [0.0, 0.0, 4.123202], [0.0, 0.0, 12.369606], [0.0, 0.0, 20.61601], [2.762, 2.762, 4.123202], [2.762, 2.762, 12.369606], [2.762, 2.762, 20.61601], [2.797158, 5.321304, 2.061601], [2.797158, 5.321304, 10.308005], [2.797158, 5.321304, 18.554409], [5.507278, 2.631169, 2.061601], [5.507278, 2.631169, 10.308005], [5.507278, 2.631169, 18.554409], [2.726842, 0.202696, 6.184803], [2.726842, 0.202696, 14.431207], [0.016722, 2.892831, 6.184803], [0.016722, 2.892831, 14.431207], [0.016722, 2.892831, 22.677611], [1.378053, 1.383935, 24.692835], [1.378053, 1.383935, 32.757469], [1.378053, 1.383935, 40.822103], [4.140053, 1.378065, 24.694703], [4.140053, 1.378065, 32.759337], [4.140053, 1.378065, 40.823971], [4.140053, 1.378065, 0.000934], [1.383947, 4.145935, 24.692835], [1.383947, 4.145935, 32.757469], [1.383947, 4.145935, 40.822103], [4.145947, 4.140065, 24.694703], [4.145947, 4.140065, 32.759337], [4.145947, 4.140065, 40.823971], [4.145947, 4.140065, 0.000934], [0.001094, 0.00026, 26.709928], [0.001094, 0.00026, 34.774562], [0.001094, 0.00026, 42.839196], [2.760906, 2.76226, 26.709928], [2.760906, 2.76226, 34.774562], [2.760906, 2.76226, 42.839196], [1.378053, 1.383935, 28.72702], [1.378053, 1.383935, 36.791654], [1.378053, 1.383935, 44.856288], [4.140053, 1.378065, 28.725152], [4.140053, 1.378065, 36.789786], [4.140053, 1.378065, 44.85442], [1.383947, 4.145935, 28.72702], [1.383947, 4.145935, 36.791654], [1.383947, 4.145935, 44.856288], [4.145947, 4.140065, 28.725152], [4.145947, 4.140065, 36.789786], [4.145947, 4.140065, 44.85442], [5.522906, 5.52374, 22.677611], [5.522906, 5.52374, 30.742245], [5.522906, 5.52374, 38.806879], [5.522906, 5.52374, 46.871513], [2.763094, 2.76174, 30.742245], [2.763094, 2.76174, 38.806879], [2.763094, 2.76174, 46.871513], [0.0, 0.0, 24.693769], [0.0, 0.0, 32.758403], [0.0, 0.0, 40.823037], [2.762, 2.762, 24.693769], [2.762, 2.762, 32.758403], [2.762, 2.762, 40.823037], [2.762, 2.762, -0.0], [0.0, 0.0, 28.726086], [0.0, 0.0, 36.79072], [0.0, 0.0, 44.855354], [2.762, 2.762, 28.726086], [2.762, 2.762, 36.79072], [2.762, 2.762, 44.855354], [2.762119, 2.6e-05, 26.709928], [2.762119, 2.6e-05, 34.774562], [2.762119, 2.6e-05, 42.839196], [5.523881, 2.762026, 26.709928], [5.523881, 2.762026, 34.774562], [5.523881, 2.762026, 42.839196], [2.761881, 5.523974, 22.677611], [2.761881, 5.523974, 30.742245], [2.761881, 5.523974, 38.806879], [2.761881, 5.523974, 46.871513], [0.000119, 2.761974, 30.742245], [0.000119, 2.761974, 38.806879], [0.000119, 2.761974, 46.871513]]}, "structure_after_relaxing_A": {"symbols": ["O", "O", "O", "O", "O", "O", "O", "O", "O", "O", "O", "O", "O", "O", "O", "O", "O", "O", "O", "O", "O", "O", "O", "O", "O", "O", "O", "O", "O", "O", "O", "O", "O", "Sn", "Sn", "Sn", "Sn", "Sn", "Sn", "Sn", "Sn", "Sn", "Sn", "Sn", "Ca", "Ca", "Ca", "Pb", "Pb", "Pb", "Ca", "Ca", "Pb", "Pb", "Pb", "O", "O", "O", "O", "O", "O", "O", "O", "O", "O", "O", "O", "O", "O", "O", "O", "O", "O", "O", "O", "O", "O", "O", "O", "O", "O", "O", "O", "O", "O", "O", "O", "O", "O", "O", "O", "O", "O", "O", "Nb", "Nb", "Nb", "Nb", "Nb", "Nb", "Nb", "Nb", "Nb", "Nb", "Nb", "Nb", "Nb", "K", "K", "K", "K", "K", "K", "K", "K", "K", "K", "K", "K", "K"], "cell": [[5.524, 0.0, 0.0], [0.0, 5.524, 0.0], [0.0, 0.0, 48.887671]], "positions": [[1.210584, 1.589469, 48.85741], [1.119544, 1.637755, 7.959449], [1.091783, 1.659432, 16.248522], [3.819202, 1.064429, 8.602096], [3.788062, 1.04464, 16.816416], [1.616101, 4.327484, 48.846821], [1.704798, 4.459571, 7.890712], [1.706203, 4.47572, 16.164018], [4.404456, 3.886245, 8.533358], [4.421056, 3.862181, 16.719458], [0.36912, 5.460263, 2.106546], [0.461019, 5.493671, 10.308005], [0.373946, 5.513853, 18.527294], [2.497392, 2.936957, 2.074988], [2.415199, 2.960465, 10.308005], [2.480289, 2.936982, 18.534712], [1.072855, 1.673886, 4.350887], [1.119544, 1.637755, 12.65656], [1.051865, 1.682731, 20.791134], [3.780113, 1.038245, 3.791702], [3.819202, 1.064429, 12.013914], [3.829567, 1.047477, 20.269753], [1.70073, 4.476708, 4.469692], [1.704798, 4.459571, 12.725298], [1.665739, 4.405191, 20.715614], [4.428499, 3.850298, 3.920911], [4.404456, 3.886245, 12.082652], [4.447416, 3.815741, 20.575416], [5.065863, 0.049593, 6.198022], [5.062981, 0.030329, 14.431207], [3.089457, 2.554441, 6.187496], [3.108801, 2.563535, 14.431207], [2.915589, 2.719146, 22.734749], [-0.003833, -0.003871, 0.05157], [0.0, 0.0, 8.246404], [-0.025011, 0.002926, 16.473098], [2.762, 2.762, 8.246404], [2.764567, 2.76264, 16.479799], [-0.026955, 0.00621, 4.150027], [0.0, 0.0, 12.369606], [0.008697, -0.01136, 20.591285], [2.75575, 2.763571, 4.128306], [2.762, 2.762, 12.369606], [2.750356, 2.727649, 20.606067], [2.733876, 5.351182, 2.04167], [2.797158, 5.321304, 10.308005], [2.719509, 5.337978, 18.532175], [5.528201, 2.692967, 2.081571], [5.507278, 2.631169, 10.308005], [5.526494, 2.643844, 18.554572], [2.72839, 0.196176, 6.188128], [2.726842, 0.202696, 14.431207], [0.007768, 2.891434, 6.180858], [0.016722, 2.892831, 14.431207], [-2.4e-05, 2.861555, 22.599304], [1.423911, 1.351275, 24.709829], [1.378053, 1.383935, 32.757469], [1.395055, 1.382668, 40.818533], [4.158919, 1.377464, 24.800363], [4.140053, 1.378065, 32.759337], [4.144119, 1.389552, 40.83086], [3.888263, 1.173308, 0.330185], [1.376454, 4.116576, 24.676264], [1.383947, 4.145935, 32.757469], [1.392276, 4.141157, 40.816278], [4.171425, 4.128604, 24.778608], [4.145947, 4.140065, 32.759337], [4.146477, 4.134253, 40.828251], [4.295798, 3.937454, 0.194018], [0.038021, -0.003945, 26.739803], [0.001094, 0.00026, 34.774562], [0.017339, -0.001102, 42.817584], [2.743219, 2.774917, 26.734615], [2.760906, 2.76226, 34.774562], [2.744266, 2.769266, 42.852669], [1.361468, 1.414794, 28.753229], [1.378053, 1.383935, 36.791654], [1.38218, 1.377172, 44.87606], [4.144209, 1.397017, 28.732309], [4.140053, 1.378065, 36.789786], [4.124787, 1.367546, 44.814564], [1.384092, 4.158156, 28.760434], [1.383947, 4.145935, 36.791654], [1.360797, 4.120671, 44.891586], [4.123011, 4.175476, 28.738061], [4.145947, 4.140065, 36.789786], [4.136222, 4.142864, 44.829171], [5.431866, 5.52232, 22.735822], [5.520633, 5.529657, 30.75377], [5.522906, 5.52374, 38.806879], [5.446262, 5.543884, 46.846106], [2.769713, 2.764646, 30.75265], [2.763094, 2.76174, 38.806879], [2.856098, 2.734767, 46.910304], [-0.002266, 0.066219, 24.717537], [0.0, 0.0, 32.758403], [-0.006189, 0.007219, 40.867753], [2.774345, 2.816527, 24.728398], [2.762, 2.762, 32.758403], [2.753915, 2.769684, 40.768519], [2.734355, 2.754966, -0.049333], [0.035406, -0.027761, 28.738296], [0.0, 0.0, 36.79072], [0.022036, 0.039552, 44.931168], [2.793926, 2.735258, 28.746456], [2.762, 2.762, 36.79072], [2.793788, 2.797886, 44.776975], [2.775897, 0.008633, 26.744626], [2.762119, 2.6e-05, 34.774562], [2.765705, 0.012219, 42.832413], [5.537748, 2.77319, 26.746591], [5.523881, 2.762026, 34.774562], [5.530493, 2.771666, 42.833439], [2.761914, 5.555663, 22.692854], [2.770464, 5.520948, 30.754515], [2.761881, 5.523974, 38.806879], [2.763608, 5.542802, 46.859516], [0.007791, 2.75887, 30.754731], [0.000119, 2.761974, 38.806879], [0.016278, 2.80047, 46.855903]]}}, "run_times": ["r²SCAN relaxation of a strained layer in the DFT code, 4 runs (20 atoms): 18 to 55 s each on 16 vCPUs (AMD EPYC, Intel Xeon).", "r²SCAN bands and permittivity of a strained layer in the DFT code, 2 runs (20 atoms): 67 to 104 s each on 16 vCPUs (AMD EPYC, Intel Xeon).", "r²SCAN, HSE06, dielectric-dependent hybrid and spin–orbit levels of a strained layer in the DFT code, 2 runs (20 atoms): 104 to 206 s each on 16 vCPUs (AMD EPYC).", "r²SCAN relaxation of the superlattice (120 atoms): 488 s on 16 vCPUs (Intel Xeon)."]}